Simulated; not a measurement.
{"title": "A matched pair for the selective deposition of HfO₂: HfCp(NMe₂)₃, with Et₂S as the inhibitor, on Cu(111) and on SiO₂", "precursor": "HfCp(NMe₂)₃ [(cyclopentadienyl)tris(dimethylamido)hafnium]", "inhibitor": "Et₂S [diethyl sulfide]", "co-reactant": "H₂O [water]", "series": ["Selective deposition: HfCp(NMe₂)₃ [(cyclopentadienyl)tris(dimethylamido)hafnium], after each inhibitor, on two surfaces. The first is bare Cu(111), and the second is amorphous SiO₂ with 4.1 OH per nm²"], "method": "Plane-wave PAW DFT, on periodic slabs. Learned potentials quenched any glass and proposed the poses and paths, and r²SCAN+rVV10 refined the lowest, so it gives the structures, bond lengths and charges. The other functionals' energies are single points on those structures, with hybrids only where the slab has a gap. A lower pose or path may exist, and only a few sorts of first reaction were searched. On a layer those were up to three sorts at what is left of the surface, and one attack on the inhibitor.", "known_errors": "Such calculations failed our test of whether they predict a measured selectivity. A kinetic rule, which we fixed beforehand, turned their energies into a call of growth on one surface, on the other, or with no selectivity. It was right for 22 of 50 published cases (44%), where always saying “no selectivity” is right for 25. Of the 25 selective cases it got 6 and had 3 backwards, and it called 9 of the other 25 selective. Where all the functionals agreed it was right for 19 of 38. On 24 further cases it got 11, as does that same guess. This tests the slabs, the energies and that rule together, and says nothing of any one energy's accuracy. The simpler comparisons of rates that are given here weren't tested themselves, and neither they nor the methods' agreement should be read as a forecast of whether or where a film grows. Each surface is one small, ideal patch, which is taken to stay as it is. A rate is that of the most reactive site that was found, however scarce, so a face with few such sites can seem as reactive as one with many. Steps, grain boundaries, dirt, later reactions, the precursor's decomposition in the gas and the growth of nuclei are left out, so a ratio of first steps' rates isn't a film's selectivity. This method's transition states missed our check against measurements: r²SCAN+rVV10 put 18 of 19, mostly of small molecules on silicon and metals, lower against the gas than experiments do, and was off by 0.38 eV on average (76% of their mean size, or 3.7 decades in a rate at 250 °C), and rev-vdW-DF2 by 0.30 eV (59%). A second check judged r²SCAN+rVV10's mean errors by pass marks that we fixed beforehand. Its measurements are mostly of small molecules, and its desorptions mostly of weakly bound ones, near 200 K. The 55 free-energy barriers to desorption from metals were 22% off, mostly too high, which passes, but is no better than guessing one value for all (rev-vdW-DF2 was 30% off, mostly too low, and misses). Without Au and Ag r²SCAN+rVV10's error is 32%, which would miss. The 31 on bare oxides and graphite were 18% off, which passes (rev-vdW-DF2 was 29% off, and misses). The 20 prefactors of desorption were 1.5 decades off, mostly too high, which only just passes, but is no better than guessing one value for all. The 16 free-energy barriers to a first reaction on metals were 26% off, mostly too low, which misses (rev-vdW-DF2 was 26% off, mostly too low, and misses). The 14 free-energy barriers to a layer's decomposition on metals were 51% off, mostly too high, which misses, and is no better than guessing one value for all (rev-vdW-DF2 was 50% off, and misses). The worst was four times too high, in a perfect layer that left its fragments no free site, and 3 more layers gave no value. The 10 chances that a precursor reacts at a collision were 4.2 decades off, too high in 8, which misses, and is no better than guessing one value for all (rev-vdW-DF2 was 4.0 decades off, too high in 8, and misses). About half of those references are our estimates from the dose that saturates a face, whereas the calculation is for its best site. The 12 chances that H₂ or CH₄ reacts at a collision with a metal were 1.6 decades off, too high in 12, which passes (rev-vdW-DF2 was 1.0 decades off, too high in 10, and passes). The 43 full layers' densities were 27% off, which misses. On metals the outcome was right for 42 of 43 molecules that react on heating, and 18 of 27 that leave whole, which misses. Another 5 of its slowest cases hadn't ended. No rate was checked for a precursor of Mo, Ru or Hf, on a native oxide, or for any precursor on a layer. The SiO₂ slab isn't in its lowest form. The values here count from the slab as it was prepared, unless they say otherwise.", "definitions": "Energies are electronic ones, in eV, with no zero-point term. A binding energy, a top and a reaction energy count from the surface and the molecule apart, and are negative where they lie lower. A reaction's top is its highest saddle, or what stands in for one, and its products may lie higher still. Its barrier is that top above the whole molecule's bound state, as it's given. No barrier was searched between that state and the gas or a path's start, so the desorption barrier is taken as the binding's size. A reaction's values are those of the site where its path was followed, and its product may lie lower at another. A table of the fastest reaction's rates takes each method's own fastest at each temperature. But on a layer each reaction's way in from the gas was followed too, and gives the top where it's the harder step. A layer's loss counts from the intact layer, with any co-reactant apart. It's that of one of the better-held molecules, so a weaker one may go sooner, and the last ones later. A method that has no value for it is given r²SCAN+rVV10's in the fates. Those and the uptakes are a freshly dosed layer's, before any co-reactant. A star marks what is bound to the surface, and ·H a molecule or ligand that has taken up a hydrogen.", "rates": {"about": "Rates are by transition-state theory, from each named method's energies on r²SCAN+rVV10's structures, with a value for each temperature. The spread is the range of the methods' logarithms. rev-vdW-DF2 and optB88-vdW are close kin, so their agreement shows little. Gases are ideal, with their translation, rigid rotation, symmetry number and spin. Calculated vibrations are r²SCAN+rVV10's harmonic ones, of the whole molecule and of the surface's light atoms that it engages. A small imaginary one counts as real, and any under 50 cm⁻¹ is raised to that. Estimated vibrations come from a rule of ours, which turns a gas's rigid motions into soft vibrations and is fitted to calculated ones, so their prefactors are only typical ones. On 919 calculated states, most of them outside that fit, it misses the free energy's thermal part by 12% on average (about 13-fold in a rate at 280 °C), and by far more with bulky ligands, so it's shifted to match a like calculated state where there is one. For a bulky precursor that is bonded or reacting on an insulator's layer, that shift instead comes from fits of ours to how tightly its structure is held, made on about 4,000 calculated states. With each face left out in turn, they miss those states' thermal part by 5% on average (about threefold in a rate at 250 °C). They're less sure in the most crowded states, and at a top that is no saddle. On a conductor's layer the same fits are used, and are less sure, since they were made on insulators. They're corrected there by half of their mean miss on the clean face, for that precursor or else for others. Every site is taken to cover 0.2 nm², to match the calculated one, to ignore its neighbours and to trap each molecule that strikes it while it's empty. Desorption follows from that by detailed balance. “At once” marks a constant over kT/h, about 10¹³ s⁻¹, where this theory fails and no spread is given. A reaction's rate is how fast an unreacted site is converted for good, if that were its only reaction. A product can fall back until its by-product leaves, or until a further step uses it up, which is assumed to take a second. Only the time that a site spends unreacted is counted, so a rate can exceed that step's. A layer's group that leaves as a molecule counts as lost only once it's in the gas. An H atom that splits off an arriving molecule on a metal is assumed not to return. The rate includes the wait for a molecule, so it can't exceed the collisions, and methods that all reach that limit may still differ on the barrier. Tunnelling, other conformers and a weakly bound molecule's free gliding are left out, so the spread isn't the whole error. These are single steps on an ideal face, and not rates of growth.", "celsius": [150, 250, 350], "pressures_Pa": {"precursor": 10, "inhibitor": 100, "co-reactant": 100}}, "surfaces": {"Cu(111)": {"is": "bare Cu(111)", "work_function_eV": {"r²SCAN+rVV10": 4.93}}, "SiO₂": {"is": "amorphous SiO₂ with 4.1 OH per nm²", "note": "This is one patch of 1.5 nm² of one glass, whose sites differ from each other and from other patches'. It has strained small rings, and hollows about 5 Å deep.", "slab's_band_edges_from_the_vacuum_eV": {"r²SCAN+rVV10": {"highest_filled": -8.15, "lowest_empty": -1.93}, "HSE06-D3(BJ)": {"highest_filled": -9.09, "lowest_empty": -1.75}}}}, "precursor_on_the_clean_surfaces": {"Cu(111)": {"cell": "0.88 nm², 64 atoms before the gas, 4×4 k-points and 510 eV", "doubts": ["Some of these results are doubtful; see the notes after them."], "whole_molecule": {"held_by": "3 bonds between its N and the face's Cu and 3 bonds between its Hf and the face's Cu", "shortest_distances_Å": {"its N to the face's Cu": 2.24, "its Hf to the face's Cu": 3.09}, "its_most_stretched_bond": "Hf–N, by 4%", "bader_charge_of_the_bound_molecule_e": 0.0, "binding_energy_eV": {"r²SCAN+rVV10": -1.37, "rev-vdW-DF2": -0.8, "optB88-vdW": -1.01, "spread": "0.57 eV (42%)"}, "vibrations": "calculated", "desorption": {"log10_prefactor_per_second_at_250_C": 21.4, "log10_rate_constant_per_second": {"r²SCAN+rVV10": [5.9, 8.9, 10.8], "rev-vdW-DF2": [12.6, "at once", "at once"], "optB88-vdW": [10.1, 12.3, "at once"], "spread": [6.7, null, null]}}}, "fastest_reaction_by_r²SCAN+rVV10_at_250_C": {"equation": "HfCp(NMe₂)₃ → C₁₁H₂₂HfN₃* + H*, by C–H scission", "doubts": ["Some of these results are doubtful; see the notes after them."], "sort": "scission of one of its C–H bonds", "lengths_at_its_top_Å": {"C–H, parting": 1.83}, "bader_charge_of_the_gas's_atoms_at_its_end_e": 0.03, "barrier_eV": {"r²SCAN+rVV10": 0.72, "rev-vdW-DF2": 0.46, "optB88-vdW": 0.47, "spread": "0.26 eV (36%)"}, "reaction_energy_eV": {"r²SCAN+rVV10": -0.87, "rev-vdW-DF2": -0.5, "optB88-vdW": -0.7, "spread": "0.37 eV (43%)"}, "vibrations": "calculated", "log10_prefactor_per_second_at_250_C": 15.0, "notes_on_the_results": {"doubts": ["By r²SCAN+rVV10 at 250 °C its H could return within a second, so its rate holds only if that H is carried off."]}}, "log10_rate_of_the_fastest_reaction_per_site_per_second": {"r²SCAN+rVV10": [4.1, 3.9, 3.3], "rev-vdW-DF2": [2.5, 1.6, 0.9], "optB88-vdW": [4.0, 3.3, 2.5], "spread": [1.6, 2.3, 2.4]}, "other_reactions": [{"equation": "HfCp(NMe₂)₃ → Hf(C₅H₅)(NMe₂)₂* + NMe₂*", "doubts": ["Some of these results are doubtful; see the notes after them."], "r²SCAN+rVV10": {"reaction_energy_eV": -1.3}, "notes_on_the_results": {"doubts": ["At 250 °C its product mostly falls back.", "On its path the molecule comes near its periodic image, so the values include that contact."]}}, {"equation": "HfCp(NMe₂)₃ → Hf(NMe₂)₃* + C₅H₅*", "doubts": ["Some of these results are doubtful; see the notes after them."], "r²SCAN+rVV10": {"reaction_energy_eV": -1.75}, "notes_on_the_results": {"doubts": ["Another proposed path, which might be lower, came to nothing in DFT.", "On its path the molecule comes near its periodic image, so the values include that contact.", "Its reaction energy is that of a lower form of the product, to which no way was calculated."]}}], "notes_on_the_results": {"doubts": ["The bound molecule comes within 2.3 Å of its periodic image, so its energy includes that contact."]}}, "SiO₂": {"cell": "1.45 nm², 101 atoms before the gas, 1×1 k-points and 540 eV", "doubts": ["Some of these results are doubtful; see the notes after them."], "whole_molecule": {"held_by": "1 hydrogen bond between its N and the face's H", "shortest_distances_Å": {"its N to the face's H": 1.6}, "its_most_stretched_bond": "Hf–N, by 5%", "bader_charge_of_the_bound_molecule_e": 0.15, "binding_energy_eV": {"r²SCAN+rVV10": -1.3, "rev-vdW-DF2": -1.15, "optB88-vdW": -1.51, "HSE06-D3(BJ)": -1.37, "ωB97M-V": -1.32, "spread": "0.36 eV (28%)"}, "vibrations": "calculated", "desorption": {"log10_prefactor_per_second_at_250_C": 20.6, "log10_rate_constant_per_second": {"r²SCAN+rVV10": [6.2, 9.0, 10.9], "rev-vdW-DF2": [8.0, 10.4, 12.0], "optB88-vdW": [3.7, 6.9, 9.1], "HSE06-D3(BJ)": [5.4, 8.3, 10.3], "ωB97M-V": [6.0, 8.8, 10.7], "spread": [4.3, 3.5, 2.9]}}}, "fastest_reaction_by_r²SCAN+rVV10_at_250_C": {"equation": "O–H* + HfCp(NMe₂)₃ → O–Hf(C₅H₅)(NMe₂)₂* + HNMe₂", "sort": "exchange of its NMe₂ with the face's O–H", "lengths_at_its_top_Å": {"O–H, parting": 1.85, "H–N, forming": 1.02, "Hf–O, forming": 2.92}, "barrier_eV": "Its top lies below the bound state that is given.", "reaction_energy_with_the_by_product_in_the_gas_eV": {"r²SCAN+rVV10": -1.74, "rev-vdW-DF2": -1.66, "optB88-vdW": -1.95, "HSE06-D3(BJ)": -1.9, "ωB97M-V": -1.85, "spread": "0.29 eV (17%)"}, "desorption_barrier_of_the_by_product_eV": {"r²SCAN+rVV10": 0.58, "rev-vdW-DF2": 0.46, "optB88-vdW": 0.57, "HSE06-D3(BJ)": 0.44, "ωB97M-V": 0.62, "spread": "0.18 eV (31%)"}, "vibrations": "calculated"}, "log10_rate_of_the_fastest_reaction_per_site_per_second": {"r²SCAN+rVV10": [4.1, 4.1, 4.0], "rev-vdW-DF2": [4.1, 4.1, 4.0], "optB88-vdW": [4.1, 4.1, 4.0], "HSE06-D3(BJ)": [4.1, 4.1, 4.0], "ωB97M-V": [4.1, 4.1, 4.0], "spread": [0.0, 0.0, 0.0]}, "other_reactions": [{"equation": "O–H* + HfCp(NMe₂)₃ → O–Hf(NMe₂)₃* + CpH", "doubts": ["Some of these results are doubtful; see the notes after them."], "r²SCAN+rVV10": {"reaction_energy_with_the_by_product_in_the_gas_eV": -0.67}, "notes_on_the_results": {"doubts": ["Another proposed path, which might be lower, came to nothing in DFT."]}}], "notes_on_the_results": {"doubts": ["One of its paths starts from a minimum at about -1.8 eV in r²SCAN+rVV10, which lies below the bound molecule but wasn't counted as whole. A molecule that settles there is held more firmly, and may face higher barriers, than is given."]}}}, "inhibitor_on_the_clean_surfaces": {"Cu(111)": {"cell": "0.88 nm², 64 atoms before the gas, 4×4 k-points and 510 eV", "whole_molecule": {"held_by": "2 bonds between its S and the face's Cu", "shortest_distances_Å": {"its S to the face's Cu": 2.3}, "bader_charge_of_the_bound_molecule_e": 0.04, "binding_energy_eV": {"r²SCAN+rVV10": -1.26, "rev-vdW-DF2": -0.95, "optB88-vdW": -0.98, "spread": "0.31 eV (25%)"}, "vibrations": "calculated", "desorption": {"log10_prefactor_per_second_at_250_C": 16.6, "log10_rate_constant_per_second": {"r²SCAN+rVV10": [2.6, 5.3, 7.1], "rev-vdW-DF2": [6.3, 8.3, 9.6], "optB88-vdW": [6.0, 8.0, 9.4], "spread": [3.7, 3.0, 2.5]}}}, "fastest_reaction_by_r²SCAN+rVV10_at_250_C": {"equation": "Et₂S → C₄H₉S* + H*, by C–H scission", "doubts": ["Some of these results are doubtful; see the notes after them."], "sort": "scission of one of its C–H bonds", "lengths_at_its_top_Å": {"C–H, parting": 1.67}, "bader_charge_of_the_gas's_atoms_at_its_end_e": -0.59, "barrier_eV": {"r²SCAN+rVV10": 1.38, "rev-vdW-DF2": 1.44, "optB88-vdW": 1.53, "spread": "0.15 eV (11%)"}, "top_eV": {"r²SCAN+rVV10": 0.12, "rev-vdW-DF2": 0.48, "optB88-vdW": 0.55, "spread": "0.43 eV (358%)"}, "reaction_energy_eV": {"r²SCAN+rVV10": -0.7, "rev-vdW-DF2": -0.23, "optB88-vdW": -0.19, "spread": "0.51 eV (73%)"}, "vibrations": "calculated", "log10_prefactor_per_second_at_250_C": 12.8, "notes_on_the_results": {"doubts": ["By r²SCAN+rVV10 at 250 °C its H could return within a second, so its rate holds only if that H is carried off.", "Its reaction energy is that of a lower form of the product, to which no way was calculated."]}}, "log10_rate_of_the_fastest_reaction_per_site_per_second": {"r²SCAN+rVV10": [-1.6, 0.9, 1.3], "rev-vdW-DF2": [-3.2, -2.3, -1.7], "optB88-vdW": [-3.7, -3.0, -2.2], "spread": [2.1, 3.9, 3.5]}, "other_reactions": [{"equation": "Et₂S → C₂H₅S* + C₂H₅*", "doubts": ["Some of these results are doubtful; see the notes after them."], "r²SCAN+rVV10": {"top_eV": 0.16, "reaction_energy_eV": -1.25}, "notes_on_the_results": {"doubts": ["Its reaction energy is that of a lower form of the product, to which no way was calculated."]}}]}, "SiO₂": {"cell": "1.45 nm², 101 atoms before the gas, 1×1 k-points and 540 eV", "whole_molecule": {"held_by": "2 hydrogen bonds between its S and the face's H", "shortest_distances_Å": {"its S to the face's H": 2.28}, "bader_charge_of_the_bound_molecule_e": 0.1, "binding_energy_eV": {"r²SCAN+rVV10": -0.97, "rev-vdW-DF2": -0.97, "optB88-vdW": -1.18, "HSE06-D3(BJ)": -1.1, "ωB97M-V": -0.96, "spread": "0.22 eV (23%)"}, "vibrations": "calculated", "desorption": {"log10_prefactor_per_second_at_250_C": 16.0, "log10_rate_constant_per_second": {"r²SCAN+rVV10": [5.8, 7.8, 9.1], "rev-vdW-DF2": [5.9, 7.8, 9.1], "optB88-vdW": [3.4, 5.9, 7.5], "HSE06-D3(BJ)": [4.4, 6.6, 8.1], "ωB97M-V": [6.0, 7.9, 9.2], "spread": [2.6, 2.0, 1.7]}}}, "reactions": "None was found, of the sorts that are searched."}}, "inhibitor_layers": {"Cu(111)": {"form": "a layer of C₄H₉S from Et₂S, held by S–Cu and C–Cu bonds (Et₂S → C₄H₉S* + ½ H₂)", "molecules_in_the_cell": 4, "molecules_per_nm2": 2.7, "height_Å": 4.4, "bonds_to_the_face": {"C–Cu": {"for_each_molecule": 1.0, "mean_Å": 2.01}, "S–Cu": {"for_each_molecule": 1.5, "mean_Å": 2.37}}, "share_of_the_face_hidden_from_above": 0.89, "widest_opening_from_above_Å": 1.5, "widest_opening_with_one_missing_Å": 5.0, "energy_of_adding_the_first_eV": {"r²SCAN+rVV10": -0.41, "rev-vdW-DF2": -0.05, "optB88-vdW": -0.04, "spread": "0.37 eV (90%)"}, "loss_by_heat": {"equation": "C₄H₉S* → C₄H₈S + H*", "doubts": ["Some of these results are doubtful; see the notes after them."], "top_eV": {"r²SCAN+rVV10": 1.18, "rev-vdW-DF2": 1.18, "optB88-vdW": 1.29, "spread": "0.11 eV (9%)"}, "reaction_energy_with_the_by_product_in_the_gas_eV": {"r²SCAN+rVV10": 1.43, "rev-vdW-DF2": 1.22, "optB88-vdW": 1.38, "spread": "0.21 eV (15%)"}, "vibrations": "calculated", "log10_rate_per_molecule_per_second": {"r²SCAN+rVV10": [1.0, 3.3, 5.0], "rev-vdW-DF2": [0.9, 3.3, 4.9], "optB88-vdW": [-0.4, 2.2, 4.0], "spread": [1.4, 1.1, 1.0]}, "notes_on_the_results": {"doubts": ["Its molecules also rest on the face by a fully bonded N, O or S. Scissions at that atom weren't searched, so the layer may go far sooner than this."]}}, "loss_by_H₂O": {"equation": "C₄H₉S* + H₂O → Et₂S + OH*", "top_eV": {"r²SCAN+rVV10": 0.17, "rev-vdW-DF2": 0.3, "optB88-vdW": 0.27, "spread": "0.13 eV (76%)"}, "reaction_energy_with_the_by_product_in_the_gas_eV": {"r²SCAN+rVV10": 0.04, "rev-vdW-DF2": 0.07, "optB88-vdW": 0.15, "spread": "0.11 eV"}, "vibrations": "calculated", "log10_rate_per_molecule_per_second": {"r²SCAN+rVV10": [0.5, 0.8, 1.0], "rev-vdW-DF2": [-1.0, -0.4, 0.0], "optB88-vdW": [-0.6, -0.1, 0.2], "spread": [1.5, 1.2, 1.0]}}, "notes_on_the_results": {"doubts": ["At 200 °C, with the inhibitor at 100 Pa and what it gives off at 0.1 Pa, this layer's free energy is about 0.7 eV a cell above that of the clean face, by r²SCAN+rVV10 and a lone molecule's thermal terms. So it would fill only with more of the inhibitor, or less of that gas."]}}, "SiO₂": {"no_layer": "No layer was built, since by r²SCAN+rVV10 the whole molecule leaves within a second even at 100 °C, and no reaction that was found would leave a lasting product within an hour at 1 kPa and up to 400 °C."}}, "precursor_on_a_full_layer": {"Cu(111)": {"note": "These take the layer as given, though r²SCAN+rVV10 doesn't show it to stay at 150 or 250 or 350 °C.", "cell": "1.48 nm², with 164 atoms in the slab and its layer, 2×2 k-points and a cutoff of 510 eV", "not_searched": ["The clean face's reaction HfCp(NMe₂)₃ → Hf(NMe₂)₃* + C₅H₅* wasn't searched here."], "whole_molecule": {"held_by": "no bond or hydrogen bond, going by distances", "shortest_distances_Å": {"its H to an inhibitor's H": 2.2}, "height_of_its_Hf_above_the_undisturbed_layer's_highest_heavy_atom_Å": 3.5, "bader_charge_of_the_bound_molecule_e": 0.0, "binding_energy_eV": {"r²SCAN+rVV10": -0.74, "rev-vdW-DF2": -0.65, "optB88-vdW": -0.94, "spread": "0.29 eV (39%)"}, "vibrations": "estimated", "desorption": {"log10_rate_constant_per_second": {"r²SCAN+rVV10": [11.6, "at once", "at once"], "rev-vdW-DF2": [12.7, "at once", "at once"], "optB88-vdW": [9.2, 11.1, 12.4], "spread": [3.5, null, null]}}}, "fastest_reaction_by_r²SCAN+rVV10_at_250_C": {"equation": "HfCp(NMe₂)₃ → C₁₁H₂₂HfN₃* + H*, by C–H scission", "doubts": ["Some of these results are doubtful; see the notes after them."], "sort": "scission of one of its C–H bonds", "lengths_at_its_top_Å": {"C–H, parting": 2.03}, "barrier_eV": {"r²SCAN+rVV10": 1.43, "rev-vdW-DF2": 1.45, "optB88-vdW": 1.44, "spread": "0.02 eV (1%)"}, "reaction_energy_eV": {"r²SCAN+rVV10": 0.62, "rev-vdW-DF2": 0.62, "optB88-vdW": 0.33, "spread": "0.29 eV (47%)"}, "vibrations": "estimated", "log10_prefactor_per_second_at_250_C": 12.3, "notes_on_the_results": {"doubts": ["By r²SCAN+rVV10 at 250 °C its H could return within a second, so its rate holds only if that H is carried off.", "Its saddle wasn't followed down to the reactants and the products.", "Its product has a HfC₁₁H₂₂N₃ with no bond to the face or the layer. Whether that would stay wasn't calculated."]}}, "log10_rate_of_the_fastest_reaction_per_site_per_second": {"r²SCAN+rVV10": [-10.7, -9.3, -8.2], "rev-vdW-DF2": [-12.0, -10.3, -9.1], "optB88-vdW": [-8.3, -7.3, -6.6], "spread": [3.7, 3.0, 2.5]}, "other_reactions": [{"equation": "HfCp(NMe₂)₃ → Hf(C₅H₅)(NMe₂)₂* + NMe₂*", "doubts": ["Some of these results are doubtful; see the notes after them."], "r²SCAN+rVV10": {"reaction_energy_eV": 1.43}, "notes_on_the_results": {"doubts": ["At 250 °C its product mostly falls back.", "The search moved inhibitors by up to 2.0 Å across the face, and the energies include that. No barrier to those moves was calculated, so the layer may block more than this shows."]}}, {"equation": "[C₄H₉S]* + HfCp(NMe₂)₃ → NMe₂* + [C₄H₉S]Hf(C₅H₅)(NMe₂)₂*, where the inhibitor's group is in square brackets", "doubts": ["Some of these results are doubtful; see the notes after them."], "r²SCAN+rVV10": {"reaction_energy_eV": 0.97}, "notes_on_the_results": {"doubts": ["At 250 °C its product mostly falls back.", "Its saddle wasn't followed down to the reactants and the products."]}}]}}, "precursor_on_a_layer_with_one_molecule_missing": {"Cu(111)": {"note": "These take the layer as given, though r²SCAN+rVV10 doesn't show it to stay at 150 or 250 or 350 °C.", "cell": "1.48 nm², with 150 atoms in the slab and its layer, 2×2 k-points and a cutoff of 510 eV", "not_searched": ["The clean face's reaction HfCp(NMe₂)₃ → Hf(NMe₂)₃* + C₅H₅* wasn't searched here."], "whole_molecule": {"held_by": "no bond or hydrogen bond, going by distances", "shortest_distances_Å": {"its C to the face's Cu": 2.72}, "height_of_its_Hf_above_the_undisturbed_layer's_highest_heavy_atom_Å": 1.4, "bader_charge_of_the_bound_molecule_e": 0.0, "binding_energy_eV": {"r²SCAN+rVV10": -0.99, "rev-vdW-DF2": -0.8, "optB88-vdW": -1.17, "spread": "0.37 eV (37%)"}, "vibrations": "estimated", "desorption": {"log10_prefactor_per_second_at_250_C": 19.1, "log10_rate_constant_per_second": {"r²SCAN+rVV10": [8.6, 10.7, 12.0], "rev-vdW-DF2": [10.9, 12.5, "at once"], "optB88-vdW": [6.4, 8.9, 10.5], "spread": [4.5, 3.6, null]}}}, "fastest_reaction_by_r²SCAN+rVV10_at_250_C": {"equation": "HfCp(NMe₂)₃ → C₁₁H₂₂HfN₃* + H*, by C–H scission", "doubts": ["Some of these results are doubtful; see the notes after them."], "sort": "scission of one of its C–H bonds", "lengths_at_its_top_Å": {"C–H, parting": 2.01}, "barrier_eV": {"r²SCAN+rVV10": 0.86, "rev-vdW-DF2": 0.87, "optB88-vdW": 0.95, "spread": "0.09 eV (10%)"}, "top_eV": {"r²SCAN+rVV10": -0.13, "rev-vdW-DF2": 0.07, "optB88-vdW": -0.23, "spread": "0.30 eV (231%)"}, "reaction_energy_eV": {"r²SCAN+rVV10": -0.39, "rev-vdW-DF2": -0.03, "optB88-vdW": -0.3, "spread": "0.36 eV (92%)"}, "vibrations": "estimated", "log10_prefactor_per_second_at_250_C": 12.7, "notes_on_the_results": {"doubts": ["By r²SCAN+rVV10 at 250 °C its H could return within a second, so its rate holds only if that H is carried off.", "Its saddle wasn't followed down to the reactants and the products."]}}, "log10_rate_of_the_fastest_reaction_per_site_per_second": {"r²SCAN+rVV10": [-0.5, -0.9, -1.1], "rev-vdW-DF2": [-2.9, -2.9, -2.9], "optB88-vdW": [0.5, -0.1, -0.6], "spread": [3.4, 2.8, 2.3]}, "other_reactions": [{"equation": "HfCp(NMe₂)₃ → Hf(C₅H₅)(NMe₂)₂* + NMe₂*", "doubts": ["Some of these results are doubtful; see the notes after them."], "r²SCAN+rVV10": {"top_eV": 0.19, "reaction_energy_eV": -0.01}, "notes_on_the_results": {"doubts": ["At 250 °C its product mostly falls back.", "Its saddle wasn't followed down to the reactants and the products.", "The search moved inhibitors by up to 2.1 Å across the face, and the energies include that. No barrier to those moves was calculated, so the layer may block more than this shows."]}}, {"equation": "[C₄H₉S]* + HfCp(NMe₂)₃ → NMe₂* + [C₄H₉S]Hf(C₅H₅)(NMe₂)₂*, where the inhibitor's group is in square brackets", "doubts": ["Some of these results are doubtful; see the notes after them."], "r²SCAN+rVV10": {"top_eV": 1.01, "reaction_energy_eV": 0.29}, "notes_on_the_results": {"doubts": ["At 250 °C its product mostly falls back.", "Its saddle wasn't followed down to the reactants and the products."]}}]}}, "comparison": {"about": "These are calculated steps on ideal slabs, and no forecast of whether or where a film grows, even where the methods agree. A rule that we built on such steps called 22 of 50 published cases of selective deposition rightly (44%), where always saying “no selectivity” gets 25. What follows comes from the same states as the rates above. The precursor's uptake is how often an empty site gains it for at least a second. Where the bound molecule stays that long, every collision is assumed to count, less any that a calculated saddle before that state turns back. Otherwise it's the collisions times the chance of its likeliest reaction that leaves its central atom there. It has a range where a product can fall back or carry that atom off, or where the whole molecule, if it ignored its neighbours, would fill most sites but leaves within a second, as the further step that uses that state up takes a second or no time. Where r²SCAN+rVV10 has a by-product leave within that second, its calculated exit is the further step, and gives no range. By our own criterion the inhibitor stays where a lone molecule takes the layer's form within 100 s at 100 Pa, and then can't return to the gas within a second. A form that loses an H to a metal, or an acidic one to a bare metallic nitride's N or a metal's adsorbed O (whose hop to the metal is assumed), stays instead unless it's over 0.2 eV uphill in free energy, with that H adsorbed or gone as H₂ at 0.1 Pa, and always where we lack the H's energy. The layer is then taken to be complete, unless heat removes one of its molecules, or takes one over the top of a scission on a metal (other than a β hydrogen's), within a second, which may only thin it, and the precursor then has no rate. Nor has it where a form that wouldn't last crosses such a top, or loses one of two fragments other than H, sooner than it returns to the gas. Otherwise, where no form stays the surface is taken to be clean, though a few molecules may still break there, and where only another form does, whose layer wasn't calculated, the precursor has no rate. A layer is full by our own cut-off on what a further molecule gains, and a missing molecule's site is as it was before the inhibitor came. Further bonds, cross-links and reactions of a molecule's leftover ligands are left out, and only a few sorts of loss were searched. A form that has given off a by-product is assumed not to return, though on a hydroxylated oxide it might, by taking a neighbouring OH's proton.", "the_inhibitor's_fate": {"Cu(111)": {"note": "These leave out a possible way of decomposing, which wasn't searched.", "r²SCAN+rVV10": ["doesn't stay", "thins or decomposes", "doesn't stay"], "rev-vdW-DF2": ["doesn't stay", "doesn't stay", "doesn't stay"], "optB88-vdW": ["doesn't stay", "doesn't stay", "doesn't stay"]}, "SiO₂": {"r²SCAN+rVV10": ["doesn't stay", "doesn't stay", "doesn't stay"], "rev-vdW-DF2": ["doesn't stay", "doesn't stay", "doesn't stay"], "optB88-vdW": ["doesn't stay", "doesn't stay", "doesn't stay"], "HSE06-D3(BJ)": ["doesn't stay", "doesn't stay", "doesn't stay"], "ωB97M-V": ["doesn't stay", "doesn't stay", "doesn't stay"]}}, "log10_of_the_precursor's_uptake_on_Cu(111)_over_that_on_SiO₂": {"without the inhibitor": {"r²SCAN+rVV10": [0.0, -0.1, -0.8], "rev-vdW-DF2": [-1.6, -2.5, -3.1], "optB88-vdW": [-0.1, -0.8, -1.6], "spread": [1.6, 2.4, 2.3]}}, "at_250_C": {"the inhibitor": "By r²SCAN+rVV10, on Cu(111) the inhibitor thins or decomposes, and on SiO₂ it doesn't stay. On Cu(111) the layer's form lasts only if the H that it loses is carried off. On Cu(111) heat removes a better-held molecule of the layer in about 10^-3 s (C₄H₉S* → C₄H₈S + H*, +1.4 eV). What that leaves can differ from the calculated gap. On Cu(111) H₂O removes a better-held molecule of the layer in about 10^-1 s (C₄H₉S* + H₂O → Et₂S + OH*, +0.0 eV). What that leaves can differ from the calculated gap. By rev-vdW-DF2 and optB88-vdW, on Cu(111) it doesn't stay.", "without the inhibitor": "By r²SCAN+rVV10, on Cu(111) the precursor is taken up by reacting (HfCp(NMe₂)₃ → C₁₁H₂₂HfN₃* + H*, by C–H scission), at about 10^4 s⁻¹. On Cu(111) that holds only if the H that it loses doesn't return, which is unlikely unless it reacts further, as the step is uphill in free energy even with that H gone as H₂. On SiO₂ the precursor is taken up by reacting (O–H* + HfCp(NMe₂)₃ → O–Hf(C₅H₅)(NMe₂)₂* + HNMe₂), at about 10^4 s⁻¹. Its calculated uptake is within tenfold on the two by r²SCAN+rVV10 and optB88-vdW, but at least tenfold faster on SiO₂ by rev-vdW-DF2. It's over 1 s⁻¹ on both by all 3 methods."}}, "run_times": {"about": "Measured hours of all the calculations that this pair draws on, most of which other records share. A card is a GPU.", "programs": ["dft", "dft", "PET-MAD-S 1.6.0", "dft-python", "simple-dftd3 1.7"], "r²SCAN+rVV10": {"core_hours": 2305.87, "card_hours": 0.39}, "rev-vdW-DF2": {"core_hours": 224.75}, "optB88-vdW": {"core_hours": 264.53}, "HSE06-D3(BJ)": {"core_hours": 2.58, "card_hours": 0.09}, "ωB97M-V": {"core_hours": 16.68, "card_hours": 0.18}, "searches, and other runs": {"core_hours": 708.07, "card_hours": 0.23}}}